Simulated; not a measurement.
{"material": "amorphous SiO₂/largely crystalline HfO₂ with an oxide layer of 75% Ac and 25% Lu", "family": "dipole layers between amorphous silica and largely crystalline hafnia", "design": {"dopant": "Ac", "codopant": "Lu", "share": 25}, "added_cations_1e14_per_cm2": {"Ac": 5.44, "Lu": 1.81}, "method": "Learned potentials made this structure. NEP89 quenched the two films, and PET-MAD relaxed them, and then, with every mass set to 25 u, melted the middle of the stack at 5000 K, held it at 3200 K for 4.5 ps, cooled it to 1400 K in 9 ps and then to 100 K, and relaxed it. r²SCAN at 500 eV (PAW, Γ point, dipole correction) then relaxed it for up to 12 steps, towards 0.12 eV/Å. Atoms tagged 0 stayed where the potentials put them, and those tagged 2 moved as one body. The undoped stacks' and crystalline oxides' values were calculated beforehand in the DFT code, with the same PAW files. A threshold shift is the vacuum step of a blank, which is the same stack with a layer of HfO₂, less this stack's.", "check_against_measurements": "This method missed its check: for six elements, differences between mean shifts were 0.32 V off, where 0.25 was allowed and predicting no change gives 0.44. That supports a large change's direction, and not its size. The other quantities are unchecked. No measured shift was compared for Ac. No measured shift was compared for Lu.", "limits": "There is no silicon channel, gate metal or fixed charge, and the layer was put at the interface by hand. The potentials have no explicit long-range electrostatics. PET-MAD's energies favour large dipoles more than r²SCAN's do, so it probably exaggerates differences between layers. The slab's free faces can set its gap. The melt's height is fixed by an assumed volume for each oxide, which the added thickness mostly repeats.", "note": "This is one small glass. Its step scatters from glass to glass by 0.6 to 1.2 V, depending on the layer, so only the mean of many is a prediction. A state's shares are as the DFT code divides it among the atoms, and another division would give other shares.", "zero_of_the_shifts": "The blank only adds HfO₂ to HfO₂, which should shift nothing, yet its vacuum step lies 0.26 ± 0.05 V from that of the stack with no layer, for an unknown cause. So the zero of these shifts is unsure by about that much, and those from the blank were mostly more negative than the measured ones.", "threshold_shift_of_all_cells_V": {"mean": -0.499, "standard_error": 0.071, "cells": 128, "mean_from_the_stack_with_no_layer": -0.234}, "r2SCAN": {"vacuum_step_hafnia_less_silica_eV": -0.594, "slab_gap_eV": 4.42, "highest_filled_state_shares": {"O": 0.95, "Si": 0.0, "Hf": 0.04, "Ac": 0.0, "Lu": 0.0}, "lowest_empty_state_shares": {"O": 0.66, "Si": 0.08, "Hf": 0.06, "Ac": 0.13, "Lu": 0.06}, "threshold_shift_V": 0.047, "largest_force_left_eV_per_angstrom": 0.389, "dopants": {"Ac": {"effective_coordination_number": 5.67, "oxygen_bond_angstrom": 2.515, "share_of_its_oxygens_on_Si": 0.44, "share_of_its_oxygens_on_Hf": 0.63}, "Lu": {"effective_coordination_number": 3.98, "oxygen_bond_angstrom": 2.106, "share_of_its_oxygens_on_Si": 0.89, "share_of_its_oxygens_on_Hf": 0.11}}, "Si_O_Si_bridges": 41, "oxygens_on_one_Si": 14, "O_O_bonds": 0}, "structure_from_the_learned_potentials": {"cell_angstrom": [10.5, 10.5, 29.0], "elements": "O O Si Si O O O O O Si O O O Si Si Si O O Si O Si O O Si O Si O Si O O O O O O O Si Si O Si O Si Si Si O O O Si Si O Si O O O O Si O O Si O O O O O O Si O O O O O Si O Hf O O O O Hf Hf Hf O O O O O Hf O Hf O Hf O O O O Hf Hf O O Hf O O O Hf Hf Hf O O O O Hf O O Hf O O Hf Hf O O O O O O O O Hf O Hf O O O O Hf O O O Hf Hf O Hf O O Hf O Ac O O O O Ac O O Lu O Ac O O Ac O Ac Lu O O Ac", "tags": "01011100010100111110101100111011011000000010000101000001101110110101001122121222111121212111222212121112122211222112112212211112111212212221121211111111111111111111", "positions_angstrom": [[4.548, 9.423, 6.051], [9.941, 3.444, 9.095], [1.286, 8.733, 8.66], [0.249, 2.116, 9.636], [2.996, 1.905, 14.246], [3.72, 0.476, 10.293], [8.358, 1.677, 8.221], [8.595, 7.397, 7.515], [8.01, 4.345, 7.326], [5.013, 6.668, 9.917], [7.079, 8.586, 5.562], [9.705, 1.614, 10.859], [4.397, 6.359, 8.438], [4.321, 5.8, 6.941], [1.732, 0.939, 13.798], [2.19, 0.336, 10.839], [7.698, 10.199, 16.574], [8.702, 8.596, 9.811], [7.753, 7.23, 13.668], [0.946, 1.65, 8.203], [9.322, 7.296, 8.965], [2.76, 8.645, 7.973], [5.971, 1.382, 9.491], [4.932, 4.085, 11.328], [8.089, 6.135, 5.335], [7.242, 4.876, 5.982], [6.988, 9.867, 11.55], [4.363, 1.747, 9.501], [2.132, 0.065, 12.455], [6.336, 0.711, 5.079], [6.177, 7.782, 10.051], [3.745, 7.09, 10.877], [6.229, 2.314, 7.119], [1.129, 0.278, 15.133], [9.049, 6.03, 9.879], [0.662, 1.818, 6.592], [0.393, 9.435, 5.985], [3.767, 2.085, 8.053], [6.037, 2.273, 5.521], [2.039, 2.406, 6.017], [8.977, 3.139, 7.79], [6.831, 1.205, 8.119], [9.783, 2.364, 12.333], [0.237, 0.528, 5.686], [6.647, 10.227, 7.498], [4.456, 2.57, 5.38], [3.451, 2.866, 6.636], [7.786, 8.629, 16.196], [1.895, 8.942, 5.544], [3.016, 6.349, 12.126], [9.952, 2.892, 6.508], [6.951, 3.549, 5.01], [3.434, 4.455, 6.918], [9.718, 8.455, 5.392], [8.378, 7.651, 5.927], [4.158, 3.088, 10.347], [1.433, 6.105, 12.018], [3.227, 8.516, 6.399], [6.602, 7.532, 16.524], [8.036, 7.52, 12.068], [1.592, 1.838, 10.543], [3.613, 6.975, 6.071], [6.297, 6.616, 13.93], [5.642, 5.286, 10.514], [6.135, 9.835, 6.001], [0.603, 2.018, 13.265], [0.512, 7.299, 8.837], [4.603, 3.828, 15.326], [0.296, 9.447, 7.598], [5.799, 5.492, 6.375], [7.429, 8.512, 10.842], [1.441, 9.628, 10.033], [1.4, 10.497, 22.461], [5.235, 8.751, 21.982], [8.797, 1.785, 18.234], [0.031, 0.0, 23.934], [1.145, 6.935, 20.324], [9.237, 1.746, 23.561], [1.399, 6.997, 22.46], [9.237, 8.745, 23.564], [3.56, 5.154, 18.308], [8.548, 1.873, 13.279], [6.594, 8.825, 18.676], [0.494, 3.929, 15.639], [5.28, 7.0, 23.94], [7.474, 6.916, 18.532], [8.092, 10.496, 23.989], [4.965, 5.192, 19.866], [2.512, 1.747, 22.177], [10.159, 5.279, 19.89], [3.776, 3.343, 20.024], [6.068, 1.544, 14.482], [0.032, 7.0, 23.934], [8.091, 3.497, 23.988], [3.984, 8.745, 23.565], [6.648, 6.997, 22.466], [6.298, 5.229, 18.3], [10.484, 5.252, 21.977], [4.484, 1.71, 15.638], [7.76, 1.747, 22.178], [3.829, 8.321, 18.016], [9.129, 10.279, 19.638], [7.624, 3.559, 18.458], [1.399, 3.497, 22.46], [4.942, 8.713, 19.838], [8.091, 6.996, 23.991], [5.28, 10.499, 23.938], [7.76, 5.248, 22.177], [3.951, 0.028, 19.592], [5.011, 1.731, 19.912], [7.762, 8.746, 22.178], [5.28, 3.499, 23.94], [3.984, 5.246, 23.566], [1.001, 5.204, 18.354], [1.105, 3.455, 20.3], [3.985, 1.746, 23.567], [7.468, 0.187, 18.569], [6.351, 6.889, 20.286], [10.485, 8.751, 21.977], [5.234, 5.252, 21.983], [3.838, 6.972, 20.113], [0.031, 3.498, 23.932], [2.839, 3.498, 23.988], [9.09, 7.144, 19.853], [7.904, 3.492, 16.386], [10.251, 1.728, 19.808], [6.354, 3.507, 20.269], [6.649, 10.496, 22.466], [6.404, 0.172, 20.367], [8.847, 5.31, 18.174], [9.078, 3.527, 19.975], [2.84, 10.496, 23.989], [2.443, 6.88, 18.559], [10.484, 1.752, 21.975], [2.513, 8.747, 22.174], [1.066, 0.026, 20.262], [9.236, 5.247, 23.562], [6.648, 3.497, 22.466], [5.233, 1.752, 21.982], [2.338, 3.519, 18.612], [0.999, 8.399, 18.216], [2.839, 6.996, 23.987], [10.43, 8.727, 19.893], [2.512, 5.247, 22.176], [9.722, 1.94, 15.888], [2.283, 6.615, 16.336], [8.922, 6.116, 13.969], [6.203, 1.814, 18.246], [9.732, 3.94, 12.202], [2.331, 10.422, 17.677], [3.441, 2.219, 17.417], [8.059, 8.558, 14.583], [6.718, 1.186, 12.529], [3.737, 4.794, 12.22], [6.757, 4.206, 14.456], [8.907, 7.949, 17.168], [4.059, 10.274, 15.9], [10.345, 6.138, 16.297], [5.994, 3.245, 12.201], [4.356, 7.851, 15.579], [9.844, 5.907, 11.771], [0.892, 1.986, 18.144], [3.303, 6.854, 13.627], [2.518, 4.457, 14.522]]}, "structure_after_r2SCAN": {"cell_angstrom": [10.5, 10.5, 29.0], "elements": "O O Si Si O O O O O Si O O O Si Si Si O O Si O Si O O Si O Si O Si O O O O O O O Si Si O Si O Si Si Si O O O Si Si O Si O O O O Si O O Si O O O O O O Si O O O O O Si O Hf O O O O Hf Hf Hf O O O O O Hf O Hf O Hf O O O O Hf Hf O O Hf O O O Hf Hf Hf O O O O Hf O O Hf O O Hf Hf O O O O O O O O Hf O Hf O O O O Hf O O O Hf Hf O Hf O O Hf O Ac O O O O Ac O O Lu O Ac O O Ac O Ac Lu O O Ac", "tags": "01011100010100111110101100111011011000000010000101000001101110110101001122121222111121212111222212121112122211222112112212211112111212212221121211111111111111111111", "positions_angstrom": [[4.548, 9.423, 6.051], [9.94, 3.402, 9.106], [1.286, 8.733, 8.66], [0.236, 2.052, 9.632], [2.692, 1.597, 14.396], [3.725, 0.461, 10.284], [8.358, 1.677, 8.221], [8.595, 7.397, 7.515], [8.01, 4.345, 7.326], [5.007, 6.629, 9.918], [7.079, 8.586, 5.562], [9.656, 1.326, 10.673], [4.397, 6.359, 8.438], [4.321, 5.8, 6.941], [1.579, 0.584, 13.782], [2.195, 0.287, 10.843], [7.13, 9.575, 16.153], [8.718, 8.57, 9.767], [7.718, 6.884, 13.427], [0.946, 1.65, 8.203], [9.333, 7.27, 8.947], [2.76, 8.645, 7.973], [5.959, 1.394, 9.491], [4.882, 4.059, 11.28], [8.089, 6.135, 5.335], [7.242, 4.876, 5.982], [6.968, 9.743, 11.529], [4.34, 1.741, 9.498], [2.2, -0.115, 12.416], [6.336, 0.711, 5.079], [6.195, 7.712, 10.018], [3.728, 7.011, 10.86], [6.229, 2.314, 7.119], [0.868, -0.258, 14.948], [9.004, 5.944, 9.74], [0.662, 1.818, 6.592], [0.393, 9.435, 5.985], [3.767, 2.085, 8.053], [6.037, 2.273, 5.521], [2.039, 2.406, 6.017], [8.977, 3.139, 7.79], [6.831, 1.205, 8.119], [9.699, 2.049, 12.164], [0.237, 0.528, 5.686], [6.647, 10.227, 7.498], [4.456, 2.57, 5.38], [3.451, 2.866, 6.636], [7.634, 8.051, 16.064], [1.895, 8.942, 5.544], [2.949, 6.262, 12.083], [9.952, 2.892, 6.508], [6.951, 3.549, 5.01], [3.434, 4.455, 6.918], [9.718, 8.455, 5.392], [8.378, 7.651, 5.927], [4.06, 3.081, 10.318], [1.394, 5.91, 11.869], [3.227, 8.516, 6.399], [6.608, 6.75, 16.169], [8.15, 7.427, 11.952], [1.563, 1.785, 10.58], [3.613, 6.975, 6.071], [6.161, 6.598, 13.577], [5.626, 5.218, 10.448], [6.135, 9.835, 6.001], [0.346, 1.494, 13.186], [0.512, 7.299, 8.837], [4.284, 3.446, 15.418], [0.296, 9.447, 7.598], [5.799, 5.492, 6.375], [7.46, 8.426, 10.797], [1.437, 9.614, 10.013], [0.75, 9.925, 22.043], [4.585, 8.18, 21.564], [8.187, 1.206, 17.854], [-0.618, -0.571, 23.516], [0.529, 6.383, 19.912], [8.587, 1.175, 23.143], [0.749, 6.425, 22.042], [8.587, 8.174, 23.146], [2.988, 4.543, 17.938], [8.341, 1.764, 13.014], [5.91, 8.246, 18.178], [0.145, 3.453, 15.371], [4.63, 6.428, 23.522], [6.951, 6.386, 18.323], [7.442, 9.925, 23.572], [4.357, 4.628, 19.465], [1.862, 1.175, 21.76], [9.588, 4.727, 19.522], [3.148, 2.868, 19.822], [5.786, 1.302, 14.33], [-0.617, 6.428, 23.517], [7.442, 2.926, 23.57], [3.334, 8.174, 23.147], [5.999, 6.426, 22.048], [5.765, 4.71, 17.962], [9.835, 4.681, 21.559], [4.376, 1.375, 15.722], [7.11, 1.176, 21.76], [3.265, 7.784, 17.632], [8.47, 9.738, 19.312], [7.106, 3.045, 18.089], [0.75, 2.926, 22.042], [4.311, 8.157, 19.44], [7.441, 6.424, 23.573], [4.63, 9.927, 23.521], [7.111, 4.676, 21.759], [3.325, -0.565, 19.325], [4.319, 1.222, 19.39], [7.113, 8.175, 21.76], [4.631, 2.927, 23.522], [3.334, 4.675, 23.148], [0.438, 4.643, 18.01], [0.471, 2.884, 19.937], [3.335, 1.174, 23.149], [6.864, -0.382, 18.166], [5.714, 6.372, 19.934], [9.835, 8.18, 21.56], [4.584, 4.68, 21.565], [3.23, 6.4, 19.706], [-0.618, 2.927, 23.515], [2.189, 2.926, 23.57], [8.463, 6.531, 19.712], [7.589, 3.117, 16.074], [9.632, 1.118, 19.409], [5.732, 2.877, 19.796], [5.999, 9.924, 22.049], [5.779, -0.33, 19.886], [8.296, 4.834, 17.877], [8.484, 2.963, 19.589], [2.19, 9.925, 23.571], [1.874, 6.312, 18.128], [9.835, 1.18, 21.558], [1.863, 8.176, 21.756], [0.412, -0.56, 19.835], [8.586, 4.675, 23.144], [5.998, 2.926, 22.048], [4.583, 1.181, 21.564], [1.742, 2.969, 18.346], [0.515, 7.853, 17.838], [2.189, 6.425, 23.57], [9.768, 8.135, 19.406], [1.862, 4.676, 21.758], [9.318, 1.479, 15.542], [1.715, 6.021, 15.999], [8.632, 5.525, 13.56], [5.617, 1.26, 17.634], [10.028, 3.582, 11.925], [1.809, 9.887, 17.33], [3.074, 1.595, 17.569], [8.384, 7.851, 14.614], [6.474, 1.077, 12.384], [3.767, 4.763, 12.25], [6.305, 4.111, 14.406], [8.542, 7.689, 17.377], [3.818, 9.954, 15.772], [9.8, 5.587, 15.969], [5.917, 3.176, 12.12], [4.285, 7.666, 15.396], [9.832, 5.572, 11.596], [0.322, 1.444, 17.768], [3.133, 6.857, 13.544], [2.223, 4.134, 14.412]]}, "run_times": ["melt and quench of 2 cells with the learned potential PET-MAD, 64 runs (164 atoms): 3,224 to 7,169 s each on 4 vCPUs (AMD EPYC, Intel Xeon).", "r²SCAN relaxation, 128 runs (164 atoms): 343 to 2,541 s each on 16 vCPUs (AMD EPYC, Intel Xeon).", "HSE06 single point, 4 runs (164 atoms): 760 to 2,092 s each on 16 vCPUs (AMD EPYC, Intel Xeon)."]}